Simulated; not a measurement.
{"title": "A matched pair for the selective deposition of Al₂O₃: Al(iBu)₃, with no inhibitor, on W(110) and on SiO₂", "precursor": "Al(iBu)₃ [triisobutylaluminium]", "series": ["Selective deposition: Al(iBu)₃ [triisobutylaluminium], with no inhibitor, on two surfaces. The first is each member in turn, and the second is amorphous SiO₂ with 4.1 OH per nm²", "Selective deposition: each precursor, with no inhibitor, on two surfaces. The first is bare W(110), and the second is amorphous SiO₂ with 4.1 OH per nm²"], "method": "Plane-wave PAW DFT, on periodic slabs. Learned potentials quenched any glass and proposed the poses and paths, and r²SCAN+rVV10 refined the lowest, so it gives the structures, bond lengths and charges. The other functionals' energies are single points on those structures, with hybrids only where the slab has a gap. A lower pose or path may exist, and only a few sorts of first reaction were searched.", "known_errors": "Such calculations failed our test of whether they predict a measured selectivity. A kinetic rule, which we fixed beforehand, turned their energies into a call of growth on one surface, on the other, or with no selectivity. It was right for 22 of 50 published cases (44%), where always saying “no selectivity” is right for 25. Of the 25 selective cases it got 6 and had 3 backwards, and it called 9 of the other 25 selective. Where all the functionals agreed it was right for 19 of 38. On 24 further cases it got 11, as does that same guess. This tests the slabs, the energies and that rule together, and says nothing of any one energy's accuracy. The simpler comparisons of rates that are given here weren't tested themselves, and neither they nor the methods' agreement should be read as a forecast of whether or where a film grows. Each surface is one small, ideal patch, which is taken to stay as it is. A rate is that of the most reactive site that was found, however scarce, so a face with few such sites can seem as reactive as one with many. Steps, grain boundaries, dirt, later reactions, the precursor's decomposition in the gas and the growth of nuclei are left out, so a ratio of first steps' rates isn't a film's selectivity. This method's transition states missed our check against measurements: r²SCAN+rVV10 put 18 of 19, mostly of small molecules on silicon and metals, lower against the gas than experiments do, and was off by 0.38 eV on average (76% of their mean size, or 3.7 decades in a rate at 250 °C), and rev-vdW-DF2 by 0.30 eV (59%). A second check judged r²SCAN+rVV10's mean errors by pass marks that we fixed beforehand. Its measurements are mostly of small molecules, and its desorptions mostly of weakly bound ones, near 200 K. The 55 free-energy barriers to desorption from metals were 22% off, mostly too high, which passes, but is no better than guessing one value for all (rev-vdW-DF2 was 30% off, mostly too low, and misses). Without Au and Ag r²SCAN+rVV10's error is 32%, which would miss. The 31 on bare oxides and graphite were 18% off, which passes (rev-vdW-DF2 was 29% off, and misses). The 20 prefactors of desorption were 1.5 decades off, mostly too high, which only just passes, but is no better than guessing one value for all. The 16 free-energy barriers to a first reaction on metals were 26% off, mostly too low, which misses (rev-vdW-DF2 was 26% off, mostly too low, and misses). The 14 free-energy barriers to a layer's decomposition on metals were 51% off, mostly too high, which misses, and is no better than guessing one value for all (rev-vdW-DF2 was 50% off, and misses). The worst was four times too high, in a perfect layer that left its fragments no free site, and 3 more layers gave no value. The 10 chances that a precursor reacts at a collision were 4.2 decades off, too high in 8, which misses, and is no better than guessing one value for all (rev-vdW-DF2 was 4.0 decades off, too high in 8, and misses). About half of those references are our estimates from the dose that saturates a face, whereas the calculation is for its best site. The 12 chances that H₂ or CH₄ reacts at a collision with a metal were 1.6 decades off, too high in 12, which passes (rev-vdW-DF2 was 1.0 decades off, too high in 10, and passes). The 43 full layers' densities were 27% off, which misses. On metals the outcome was right for 42 of 43 molecules that react on heating, and 18 of 27 that leave whole, which misses. Another 5 of its slowest cases hadn't ended. No rate was checked for a precursor of Mo, Ru or Hf, on a native oxide, or for any precursor on a layer. The SiO₂ slab isn't in its lowest form. The values here count from the slab as it was prepared, unless they say otherwise.", "definitions": "Energies are electronic ones, in eV, with no zero-point term. A binding energy, a top and a reaction energy count from the surface and the molecule apart, and are negative where they lie lower. A reaction's top is its highest saddle, or what stands in for one, and its products may lie higher still. Its barrier is that top above the whole molecule's bound state, as it's given. No barrier was searched between that state and the gas or a path's start, so the desorption barrier is taken as the binding's size. A reaction's values are those of the site where its path was followed, and its product may lie lower at another. A table of the fastest reaction's rates takes each method's own fastest at each temperature. A star marks what is bound to the surface, and ·H a molecule or ligand that has taken up a hydrogen.", "rates": {"about": "Rates are by transition-state theory, from each named method's energies on r²SCAN+rVV10's structures, with a value for each temperature. The spread is the range of the methods' logarithms. rev-vdW-DF2 and optB88-vdW are close kin, so their agreement shows little. Gases are ideal, with their translation, rigid rotation, symmetry number and spin. Calculated vibrations are r²SCAN+rVV10's harmonic ones, of the whole molecule and of the surface's light atoms that it engages. A small imaginary one counts as real, and any under 50 cm⁻¹ is raised to that. Estimated vibrations come from a rule of ours, which turns a gas's rigid motions into soft vibrations and is fitted to calculated ones, so their prefactors are only typical ones. On 919 calculated states, most of them outside that fit, it misses the free energy's thermal part by 12% on average (about 13-fold in a rate at 280 °C), and by far more with bulky ligands, so it's shifted to match a like calculated state where there is one. Every site is taken to cover 0.2 nm², to match the calculated one, to ignore its neighbours and to trap each molecule that strikes it while it's empty. Desorption follows from that by detailed balance. “At once” marks a constant over kT/h, about 10¹³ s⁻¹, where this theory fails and no spread is given. A reaction's rate is how fast an unreacted site is converted for good, if that were its only reaction. A product can fall back until its by-product leaves, or until a further step uses it up, which is assumed to take a second. Only the time that a site spends unreacted is counted, so a rate can exceed that step's. An H atom that splits off an arriving molecule on a metal is assumed not to return. The rate includes the wait for a molecule, so it can't exceed the collisions, and methods that all reach that limit may still differ on the barrier. Tunnelling, other conformers and a weakly bound molecule's free gliding are left out, so the spread isn't the whole error. These are single steps on an ideal face, and not rates of growth.", "celsius": [150, 250, 350], "pressures_Pa": {"precursor": 10}}, "surfaces": {"W(110)": {"is": "bare W(110)", "work_function_eV": {"r²SCAN+rVV10": 4.99}}, "SiO₂": {"is": "amorphous SiO₂ with 4.1 OH per nm²", "note": "This is one patch of 1.5 nm² of one glass, whose sites differ from each other and from other patches'. It has strained small rings, and hollows about 5 Å deep.", "slab's_band_edges_from_the_vacuum_eV": {"r²SCAN+rVV10": {"highest_filled": -8.15, "lowest_empty": -1.93}, "HSE06-D3(BJ)": {"highest_filled": -9.09, "lowest_empty": -1.75}}}}, "precursor_on_the_clean_surfaces": {"W(110)": {"cell": "1.48 nm², 84 atoms before the gas, 3×3 k-points and 510 eV", "whole_molecule": {"held_by": "3 bonds between its Al and the face's W and 3 bonds between its C and the face's W", "shortest_distances_Å": {"its Al to the face's W": 2.71, "its C to the face's W": 2.57}, "its_most_stretched_bond": "C–H, by 5%", "bader_charge_of_the_bound_molecule_e": -0.1, "binding_energy_eV": {"r²SCAN+rVV10": -3.1, "rev-vdW-DF2": -2.59, "optB88-vdW": -2.54, "spread": "0.56 eV (18%)"}, "vibrations": "calculated", "desorption": {"log10_prefactor_per_second_at_250_C": 21.2, "log10_rate_constant_per_second": {"r²SCAN+rVV10": [-16.5, -9.2, -4.4], "rev-vdW-DF2": [-10.4, -4.4, -0.3], "optB88-vdW": [-9.8, -3.8, 0.2], "spread": [6.7, 5.4, 4.6]}}}, "fastest_reaction_by_r²SCAN+rVV10_at_250_C": {"equation": "Al(iBu)₃ → C₁₂H₂₆Al* + H*, by C–H scission", "doubts": ["Some of these results are doubtful; see the notes after them."], "sort": "scission of one of its C–H bonds", "lengths_at_its_top_Å": {"C–H, parting": 1.62}, "barrier_eV": {"r²SCAN+rVV10": 0.41, "rev-vdW-DF2": 0.39, "optB88-vdW": 0.45, "spread": "0.06 eV (15%)"}, "top_eV": {"r²SCAN+rVV10": -2.69, "rev-vdW-DF2": -2.2, "optB88-vdW": -2.09, "spread": "0.60 eV (22%)"}, "vibrations": "calculated and estimated", "log10_prefactor_per_second_at_250_C": 13.5, "notes_on_the_results": {"doubts": ["Its reaction energy is that of a lower form of the product, to which no way was calculated."]}}, "log10_rate_of_the_fastest_reaction_per_site_per_second": {"r²SCAN+rVV10": [4.3, 4.2, 4.2], "rev-vdW-DF2": [4.3, 4.2, 4.2], "optB88-vdW": [4.3, 4.2, 4.2], "spread": [0.0, 0.0, 0.0]}, "other_reactions": [{"equation": "Al(iBu)₃ → Al(iBu)₂* + iBu*", "r²SCAN+rVV10": {"top_eV": -3.03}}]}, "SiO₂": {"cell": "1.45 nm², 101 atoms before the gas, 1×1 k-points and 540 eV", "whole_molecule": {"held_by": "1 bond between its Al and the face's O", "shortest_distances_Å": {"its Al to the face's O": 1.99}, "bader_charge_of_the_bound_molecule_e": 0.05, "binding_energy_eV": {"r²SCAN+rVV10": -1.5, "rev-vdW-DF2": -1.31, "optB88-vdW": -1.67, "HSE06-D3(BJ)": -1.55, "ωB97M-V": -1.51, "spread": "0.36 eV (24%)"}, "vibrations": "calculated", "desorption": {"log10_prefactor_per_second_at_250_C": 19.5, "log10_rate_constant_per_second": {"r²SCAN+rVV10": [2.7, 5.9, 8.1], "rev-vdW-DF2": [4.9, 7.7, 9.6], "optB88-vdW": [0.6, 4.2, 6.7], "HSE06-D3(BJ)": [2.0, 5.4, 7.6], "ωB97M-V": [2.5, 5.8, 7.9], "spread": [4.3, 3.5, 2.9]}}}, "fastest_reaction_by_r²SCAN+rVV10_at_250_C": {"equation": "O–H* + Al(iBu)₃ → O–Al(iBu)₂* + isobutane", "sort": "exchange of its iBu with the face's O–H", "lengths_at_its_top_Å": {"O–H, parting": 1.12, "Al–C, parting": 2.11, "H–C, forming": 1.51, "Al–O, forming": 1.93}, "barrier_eV": {"r²SCAN+rVV10": 0.38, "rev-vdW-DF2": 0.38, "optB88-vdW": 0.44, "HSE06-D3(BJ)": 0.45, "ωB97M-V": 0.57, "spread": "0.19 eV (50%)"}, "top_eV": {"r²SCAN+rVV10": -1.11, "rev-vdW-DF2": -0.93, "optB88-vdW": -1.23, "HSE06-D3(BJ)": -1.1, "ωB97M-V": -0.94, "spread": "0.30 eV (27%)"}, "reaction_energy_with_the_by_product_in_the_gas_eV": {"r²SCAN+rVV10": -2.65, "rev-vdW-DF2": -2.52, "optB88-vdW": -2.78, "HSE06-D3(BJ)": -2.7, "ωB97M-V": -2.64, "spread": "0.26 eV (10%)"}, "the_same_with_the_product_settled_to_a_lower_form_which_the_rates_do_not_use_eV": {"r²SCAN+rVV10": -2.78, "rev-vdW-DF2": -2.63, "optB88-vdW": -2.92, "HSE06-D3(BJ)": -2.82, "ωB97M-V": -2.76, "spread": "0.29 eV (10%)"}, "desorption_barrier_of_the_by_product_eV": {"r²SCAN+rVV10": 0.32, "rev-vdW-DF2": 0.31, "optB88-vdW": 0.43, "HSE06-D3(BJ)": 0.36, "ωB97M-V": 0.34, "spread": "0.12 eV (38%)"}, "vibrations": "calculated", "log10_prefactor_per_second_at_250_C": 11.7}, "log10_rate_of_the_fastest_reaction_per_site_per_second": {"r²SCAN+rVV10": [4.3, 4.2, 4.2], "rev-vdW-DF2": [4.3, 4.2, 3.8], "optB88-vdW": [4.3, 4.2, 4.2], "HSE06-D3(BJ)": [4.3, 4.2, 4.2], "ωB97M-V": [4.3, 4.2, 3.9], "spread": [0.0, 0.0, 0.4]}, "other_reactions": [{"equation": "Al(iBu)₃ → AlC₈H₁₈* + C₄H₉*", "doubts": ["Some of these results are doubtful; see the notes after them."], "r²SCAN+rVV10": {"top_eV": -0.25}, "notes_on_the_results": {"doubts": ["Its reaction energy is that of a lower form of the product, to which no way was calculated."]}}]}}, "comparison": {"about": "These are calculated steps on ideal slabs, and no forecast of whether or where a film grows, even where the methods agree. A rule that we built on such steps called 22 of 50 published cases of selective deposition rightly (44%), where always saying “no selectivity” gets 25. What follows comes from the same states as the rates above. The precursor's uptake is how often an empty site gains it for at least a second. Where the bound molecule stays that long, every collision is assumed to count, less any that a calculated saddle before that state turns back. Otherwise it's the collisions times the chance of its likeliest reaction that leaves its central atom there. It has a range where a product can fall back or carry that atom off, or where the whole molecule, if it ignored its neighbours, would fill most sites but leaves within a second, as the further step that uses that state up takes a second or no time. Where r²SCAN+rVV10 has a by-product leave within that second, its calculated exit is the further step, and gives no range.", "log10_of_the_precursor's_uptake_on_W(110)_over_that_on_SiO₂": {"r²SCAN+rVV10": [0.0, 0.0, 0.0], "rev-vdW-DF2": [0.0, 0.0, 0.4], "optB88-vdW": [0.0, 0.0, 0.0], "spread": [0.0, 0.0, 0.4]}, "at_250_C": "By r²SCAN+rVV10, on W(110) the precursor binds by 3.1 eV and stays, and is assumed to be taken up at every collision, which is an upper limit, as any barrier on its way in is left out. On SiO₂ the precursor is taken up by reacting (O–H* + Al(iBu)₃ → O–Al(iBu)₂* + isobutane), at about 10^4 s⁻¹. Its calculated uptake is within tenfold on the two by all 3 methods. It's over 1 s⁻¹ on both by all 3 methods."}, "run_times": {"about": "Measured hours of all the calculations that this pair draws on, most of which other records share. A card is a GPU.", "programs": ["dft", "dft", "PET-MAD-S 1.6.0", "simple-dftd3 1.7"], "r²SCAN+rVV10": {"core_hours": 851.27}, "rev-vdW-DF2": {"core_hours": 60.85}, "optB88-vdW": {"core_hours": 40.05}, "HSE06-D3(BJ)": {"core_hours": 15.15}, "ωB97M-V": {"core_hours": 45.94, "card_hours": 0.01}, "searches, and other runs": {"core_hours": 126.65, "card_hours": 0.05}}}